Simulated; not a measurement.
{"series": "The ions of HfCp2(OMe)ₙ, in the gas", "what_changes": "the number of OMe ligands, n", "about": "These values are gathered from the members' own records, and the series may have further members that aren't given here. A pair of members is compared in the methods that have both. The methods disagree on it if two put it in opposite orders, each by more than any stated margin, and it's otherwise too close to tell if one is within that margin. Signs are counted likewise. A percentage is null where the mean size is within the margin. Agreement between methods doesn't show that they're right.", "quantities": [{"quantity": "the vertical ionisation energy, in eV", "methods_and_checks": ["Single points in PySCF, in a triple-zeta basis with diffuse functions (quadruple zeta for CCSD(T)), on ωB97X-D3(BJ) structures, with a shared spin–orbit shift and, unless the value is vertical, zero-point energy. A member may never have been made. The check that follows covers only the members that are marked as within it. On 24 measured vertical ionisation energies of transition metals' compounds (d⁰ and d¹⁰ halides and oxides, metallocenes and two carbonyls), ωB97M-V is off by a mean of 0.22 eV (2.3%), which passes the limit of 5% that was set beforehand, as do its trends."], "members": [{"member": "HfCp2", "note": "The singlet of HfCp2 lies too close to its triplet to be sure of its spin.", "ωB97M-V": 5.37, "PBE0-D3(BJ)": 5.5, "r²SCAN-D4": 5.61, "B2GP-PLYP-D3(BJ)": 5.45}, {"member": "HfCp2(OMe)", "ωB97M-V": 5.46, "PBE0-D3(BJ)": 5.5, "r²SCAN-D4": 5.59, "B2GP-PLYP-D3(BJ)": 5.42}, {"member": "HfCp2(OMe)2", "ωB97M-V": 8.2, "PBE0-D3(BJ)": 7.83, "r²SCAN-D4": 7.6, "B2GP-PLYP-D3(BJ)": 8.01}], "agreement": {"margin": 0.05, "all methods": {"on_each_member's_sign": {"agree": 3, "disagree": 0}, "on_each_pair's_order": {"agree": 2, "disagree": 0, "too_close_to_tell": 1}}, "PBE0-D3(BJ) against ωB97M-V": {"on_each_member's_sign": {"agree": 3, "disagree": 0}, "on_each_pair's_order": {"agree": 2, "disagree": 0, "too_close_to_tell": 1}, "mean_difference": -0.0667, "mean_absolute_difference_as_percent_of_the_mean_size": 2.8, "mean_absolute_difference_in_changes_between_members_as_percent_of_their_mean_size": 17.7}, "r²SCAN-D4 against ωB97M-V": {"on_each_member's_sign": {"agree": 3, "disagree": 0}, "on_each_pair's_order": {"agree": 2, "disagree": 0, "too_close_to_tell": 1}, "mean_difference": -0.0767, "mean_absolute_difference_as_percent_of_the_mean_size": 5.1, "mean_absolute_difference_in_changes_between_members_as_percent_of_their_mean_size": 29.7}, "B2GP-PLYP-D3(BJ) against ωB97M-V": {"on_each_member's_sign": {"agree": 3, "disagree": 0}, "on_each_pair's_order": {"agree": 2, "disagree": 0, "too_close_to_tell": 1}, "mean_difference": -0.05, "mean_absolute_difference_as_percent_of_the_mean_size": 1.6, "mean_absolute_difference_in_changes_between_members_as_percent_of_their_mean_size": 9.5}}}, {"quantity": "the adiabatic ionisation energy, in eV", "methods_and_checks": ["Single points in PySCF, in a triple-zeta basis with diffuse functions (quadruple zeta for CCSD(T)), on ωB97X-D3(BJ) structures, with a shared spin–orbit shift and, unless the value is vertical, zero-point energy. A member may never have been made. Each ion has the lowest form that any start reached. Other isomers weren't searched for, and may lie lower. The check that follows covers only the members that are marked as within it. On 23 measured adiabatic ionisation energies of transition metals' compounds (small oxides, carbonyls, Cp compounds and three monofluorides), ωB97M-V is off by a mean of 0.22 eV (2.9%), which passes the limit of 5% that was set beforehand, as do its trends."], "members": [{"member": "HfCp2", "note": "The singlet of HfCp2 lies too close to its triplet to be sure of its spin.", "ωB97M-V": 5.23, "PBE0-D3(BJ)": 5.31, "r²SCAN-D4": 5.39, "B2GP-PLYP-D3(BJ)": 5.29}, {"member": "HfCp2(OMe)", "ωB97M-V": 5.39, "PBE0-D3(BJ)": 5.42, "r²SCAN-D4": 5.52, "B2GP-PLYP-D3(BJ)": 5.36}, {"member": "HfCp2(OMe)2", "ωB97M-V": 7.63, "PBE0-D3(BJ)": 7.38, "r²SCAN-D4": 7.23, "B2GP-PLYP-D3(BJ)": 7.55}], "agreement": {"margin": 0.05, "all methods": {"on_each_member's_sign": {"agree": 3, "disagree": 0}, "on_each_pair's_order": {"agree": 3, "disagree": 0}}, "PBE0-D3(BJ) against ωB97M-V": {"on_each_member's_sign": {"agree": 3, "disagree": 0}, "on_each_pair's_order": {"agree": 3, "disagree": 0}, "mean_difference": -0.0467, "mean_absolute_difference_as_percent_of_the_mean_size": 2.0, "mean_absolute_difference_in_changes_between_members_as_percent_of_their_mean_size": 13.7}, "r²SCAN-D4 against ωB97M-V": {"on_each_member's_sign": {"agree": 3, "disagree": 0}, "on_each_pair's_order": {"agree": 3, "disagree": 0}, "mean_difference": -0.0367, "mean_absolute_difference_as_percent_of_the_mean_size": 3.8, "mean_absolute_difference_in_changes_between_members_as_percent_of_their_mean_size": 23.3}, "B2GP-PLYP-D3(BJ) against ωB97M-V": {"on_each_member's_sign": {"agree": 3, "disagree": 0}, "on_each_pair's_order": {"agree": 3, "disagree": 0}, "mean_difference": -0.0167, "mean_absolute_difference_as_percent_of_the_mean_size": 0.9, "mean_absolute_difference_in_changes_between_members_as_percent_of_their_mean_size": 5.8}}}, {"quantity": "the adiabatic electron affinity, in eV", "methods_and_checks": ["Single points in PySCF, in a triple-zeta basis with diffuse functions (quadruple zeta for CCSD(T)), on ωB97X-D3(BJ) structures, with a shared spin–orbit shift and, unless the value is vertical, zero-point energy. A member may never have been made. Each ion has the lowest form that any start reached. Other isomers weren't searched for, and may lie lower. The check that follows covers only the members that are marked as within it. On 36 measured adiabatic electron affinities of transition metals' compounds (mostly oxides and carbonyls, with only two halides), ωB97M-V is off by a mean of 0.20 eV (9.8%), which passes the limit of 12% that was set beforehand, as do its trends."], "members": [{"member": "HfCp2", "note": "HfCp2⁻ holds its electron so weakly that more diffuse functions might bind it markedly more. The singlet of HfCp2 lies too close to its triplet to be sure of its spin.", "ωB97M-V": 0.09, "PBE0-D3(BJ)": 0.3, "r²SCAN-D4": 0.37, "B2GP-PLYP-D3(BJ)": 0.19}, {"member": "HfCp2(OMe)", "note": "In ωB97M-V the anion lies above the neutral and a free electron, so it's at best metastable. HfCp2(OMe)⁻ holds its electron so weakly that more diffuse functions might bind it markedly more.", "ωB97M-V": -0.05, "PBE0-D3(BJ)": -0.02, "r²SCAN-D4": 0.03, "B2GP-PLYP-D3(BJ)": 0.08}, {"member": "HfCp2(OMe)2", "note": "In ωB97M-V the anion lies above the neutral and a free electron, so it's at best metastable. HfCp2(OMe)2⁻ holds its electron so weakly that more diffuse functions might bind it markedly more.", "ωB97M-V": -0.43, "PBE0-D3(BJ)": -0.33, "r²SCAN-D4": -0.27, "B2GP-PLYP-D3(BJ)": -0.46}], "agreement": {"margin": 0.05, "all methods": {"on_each_member's_sign": {"agree": 2, "disagree": 0, "too_close_to_tell": 1}, "on_each_pair's_order": {"agree": 3, "disagree": 0}}, "PBE0-D3(BJ) against ωB97M-V": {"on_each_member's_sign": {"agree": 2, "disagree": 0, "too_close_to_tell": 1}, "on_each_pair's_order": {"agree": 3, "disagree": 0}, "mean_difference": 0.113, "mean_absolute_difference_as_percent_of_the_mean_size": 59.6, "mean_absolute_difference_in_changes_between_members_as_percent_of_their_mean_size": 34.6}, "r²SCAN-D4 against ωB97M-V": {"on_each_member's_sign": {"agree": 2, "disagree": 0, "too_close_to_tell": 1}, "on_each_pair's_order": {"agree": 3, "disagree": 0}, "mean_difference": 0.173, "mean_absolute_difference_as_percent_of_the_mean_size": 91.2, "mean_absolute_difference_in_changes_between_members_as_percent_of_their_mean_size": 38.5}, "B2GP-PLYP-D3(BJ) against ωB97M-V": {"on_each_member's_sign": {"agree": 2, "disagree": 0, "too_close_to_tell": 1}, "on_each_pair's_order": {"agree": 3, "disagree": 0}, "mean_difference": 0.0667, "mean_absolute_difference_as_percent_of_the_mean_size": 45.6, "mean_absolute_difference_in_changes_between_members_as_percent_of_their_mean_size": 30.8}}}, {"quantity": "the peak of the total cross section for ionisation by electrons, in Å²", "methods_and_checks": ["The binary-encounter-Bethe (BEB) model, on PySCF's Hartree–Fock orbitals with its threshold moved to DFT's ionisation energy, or on G₀W₀'s levels from ωB97X-D3(BJ). Both have core potentials beyond Ne. On 1 measured peak cross section of a transition metal's compound, BEB on Hartree–Fock's levels is off by 0.30 Å² (2.0%), but that is too few to judge."], "members": [{"member": "HfCp2", "note": "The singlet of HfCp2 lies too close to its triplet to be sure of its spin.", "BEB on Hartree–Fock's levels": 27.5, "BEB on G₀W₀'s levels": 31.4}, {"member": "HfCp2(OMe)", "BEB on Hartree–Fock's levels": 30.7, "BEB on G₀W₀'s levels": 35.2}, {"member": "HfCp2(OMe)2", "BEB on Hartree–Fock's levels": 33.5, "BEB on G₀W₀'s levels": 39.0}], "agreement": {"BEB on G₀W₀'s levels against BEB on Hartree–Fock's levels": {"on_each_member's_sign": {"agree": 3, "disagree": 0}, "on_each_pair's_order": {"agree": 3, "disagree": 0}, "mean_difference": 4.63, "mean_absolute_difference_as_percent_of_the_mean_size": 15.2, "mean_absolute_difference_in_changes_between_members_as_percent_of_their_mean_size": 26.7}}}, {"quantity": "the mean static electronic polarisability, in Å³", "methods_and_checks": ["ωB97M-V without its VV10 term, in PySCF, with all electrons in x2c-TZVPPall and diffuse functions. The polarisability is the electronic part alone, from the dipole in small static fields. The check that follows covers only the members that are marked as within it. On 16 measured polarisabilities (of hydrides, halides, three metallocenes and OsO4), ωB97M-V is off by a mean of 0.31 Å³ (3.6%), which passes the limit of 6% that was set beforehand, as do its trends."], "members": [{"member": "HfCp2", "note": "The singlet of HfCp2 lies too close to its triplet to be sure of its spin.", "ωB97M-V": 23.3}, {"member": "HfCp2(OMe)", "ωB97M-V": 23.7}, {"member": "HfCp2(OMe)2", "ωB97M-V": 25.6}]}]}